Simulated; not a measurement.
{"formula": "ZrTi2Ni4P4", "space_group": "Pm", "property": "electric field gradients and quadrupole couplings", "method": {"name": "r²SCAN", "program": "our DFT code", "known_error": "In our tests on 74 crystals, 83 quadrupole couplings of various elements lay typically 10% from the measured ones, and within 25% four times in five, though small ones can be far off."}, "notes": ["The gradients are for atoms at rest. Vzz is the tensor's principal value of largest size. A coupling is the size of eQVzz/h, for the isotope's tabulated quadrupole moment Q (Stone, IAEA, INDC(NDS)-0833, 2021). A site's number counts its element's sites in the structure's order.", "The gradient at Ni1, Ni2, Ni3 and Ni4 is less sure than the known error says. In our repeats of gradients over 0.3 × 10²¹ V/m² that passed our other checks, our DFT code's and VASP's sizes differed by over a quarter at 17 of 48 sites of Ni and 12 of 44 of Ir, against 4% of all others."], "caution": "Some of these results are doubtful; see the notes after them.", "structure": {"cell": {"a": 6.044, "b": 3.607, "c": 6.886, "beta": 90.68}, "sites": [["Zr", "1a", 0, 0, 0], ["Ti", "1b", 0.0521, 0.5, 0.6309], ["Ti", "1b", 0.5444, 0.5, 0.4885], ["Ni", "1a", 0.384, 0, 0.7559], ["Ni", "1a", 0.8812, 0, 0.3767], ["Ni", "1b", 0.1592, 0.5, 0.2602], ["Ni", "1b", 0.6645, 0.5, 0.8737], ["P", "1a", 0.2618, 0, 0.4335], ["P", "1a", 0.7549, 0, 0.6826], ["P", "1b", 0.3017, 0.5, 0.939], ["P", "1b", 0.7631, 0.5, 0.1981]], "relaxed_in": "r²SCAN", "starting_structure": "a calculated one from the Open Quantum Materials Database"}, "values": {"sites": {"Zr": {"Vzz_1e21_V_per_m2": 5.52, "asymmetry": 0.88, "isotope": "91Zr", "quadrupole_coupling_size_MHz": 23.5, "highest_NQR_line_MHz": 6.34}, "Ti1": {"Vzz_1e21_V_per_m2": -2.5, "asymmetry": 0.04, "Vzz_axis": "towards a neighbouring Ni", "isotope": "49Ti", "quadrupole_coupling_size_MHz": 14.9, "highest_NQR_line_MHz": 3.2}, "Ti2": {"Vzz_1e21_V_per_m2": -1.55, "asymmetry": 0.76, "Vzz_axis": "at 16° to its shortest bond (to P)", "isotope": "49Ti", "quadrupole_coupling_size_MHz": 9.24, "highest_NQR_line_MHz": 1.86}, "Ni1": {"Vzz_1e21_V_per_m2": 1.82, "asymmetry": 0.21, "isotope": "61Ni", "quadrupole_coupling_size_MHz": 7.15, "highest_NQR_line_MHz": 3.6}, "Ni2": {"Vzz_1e21_V_per_m2": 2.64, "asymmetry": 0.18, "isotope": "61Ni", "quadrupole_coupling_size_MHz": 10.4, "highest_NQR_line_MHz": 5.21}, "Ni3": {"Vzz_1e21_V_per_m2": 1.03, "asymmetry": 0.9, "isotope": "61Ni", "quadrupole_coupling_size_MHz": 4.03, "highest_NQR_line_MHz": 2.27}, "Ni4": {"Vzz_1e21_V_per_m2": -1.49, "asymmetry": 0.47, "isotope": "61Ni", "quadrupole_coupling_size_MHz": 5.83, "highest_NQR_line_MHz": 3.02}, "P1": {"Vzz_1e21_V_per_m2": 3.74, "asymmetry": 0.06}, "P2": {"Vzz_1e21_V_per_m2": -1.53, "asymmetry": 0.93}, "P3": {"Vzz_1e21_V_per_m2": 1.86, "asymmetry": 0.37}, "P4": {"Vzz_1e21_V_per_m2": -5.45, "asymmetry": 0.93}}}, "ground_state": {"method": "r²SCAN", "program": "our DFT code", "energy_above_hull_meV_per_atom": 49, "magnetic_order": "none"}, "notes_on_the_results": {"notes": ["At Zr, Ni1, Ni2, Ni3, Ni4, P1, P2, P3 and P4, a coarser mesh of k-points may change the gradient by up to a quarter, or by 0.04 × 10²¹ V/m² where it is small.", "Where the asymmetry is near 1, Vzz's sign and axis say little."]}, "run_times": {"this_property": ["Our DFT code, r²SCAN single point with electric field gradients, 2 runs (11 atoms): 22 s (560 k-points) and 42 s (1,232 k-points) on 16 vCPUs (AMD EPYC)."]}}